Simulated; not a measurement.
{"formula": "EuF2", "space_group": "Fm-3m", "property": "relaxed structure and formation energy", "method": {"name": "r²SCAN", "program": "dft", "known_error": "On oxides and halides in our tests, it missed measured formation enthalpies by 0.07 eV per atom and volumes by 1% on average. Its competing phases and elements may have used any of our builds. Put on one zero, their energies agreed within 0.13 meV per atom in nine of ten, but about one magnetic run in fifty ended in another state."}, "notes": ["A learned potential took the relaxation's first steps, and DFT finished it. No distortion of lower symmetry was looked for, except any that an order of spins or orbitals brings, so the crystal may be unstable against one.", "The hull is built from a list of measured and predicted phases of these elements, in the same method. Most of those were relaxed by a learned potential and then loosely by DFT, which in a few left the potential's cell as it was.", "r²SCAN can make the volume of a compound of divalent Eu 5% too small.", "Going by its formulas, the lowest mixture of competing phases holds more trivalent Eu than the crystal does. r²SCAN binds that ion too weakly, and so puts the crystal too low against that mixture, by up to about 60 meV per atom.", "r²SCAN can choose the wrong magnetic order, or give one to a crystal that really has none."], "caution": "Some of these results are doubtful; see the notes after them.", "structure": {"cell": {"a": 5.807}, "sites": [["Eu", "4a", 0, 0, 0], ["F", "8c", 0.25, 0.25, 0.25]], "relaxed_in": "r²SCAN", "before_relaxation": {"source": "a measured one from the Crystallography Open Database", "space_group": "Fm-3m", "cell": {"a": 5.796}, "sites": [["Eu", "4a", 0, 0, 0], ["F", "8c", 0.25, 0.25, 0.25]]}}, "values": {"formation_energy_eV_per_atom": -4.09, "energy_above_hull_meV_per_atom": 0, "cohesive_energy_eV_per_atom": 5.4, "band_gap_eV": 0.05, "gap_is_direct": false, "least_direct_gap_eV": 0.15, "density_g_per_cm3": 6.44, "volume_Å3_per_atom": 16.32, "magnetic_order": "ferromagnetic", "kind_of_order_is_decided_in_this_method": false, "net_moment_μB_per_formula_unit": 7.0, "dimensions_of_bonding": 3, "is_polar": false, "nearest_neighbours_Å": {"Eu–F": 2.51}, "neighbours": {"Eu": "8 F at 2.51 Å [EuF₈ cube]", "F": "4 Eu at 2.51 Å"}, "lowest_mixture_of_other_formulas": [{"formula": "Eu3F7", "space_group": "Pnma", "share_of_atoms": 0.952, "formation_energy_eV_per_atom": -4.212, "structure_is_by_analogy": true}, {"formula": "Eu", "share_of_atoms": 0.048}], "energy_above_that_mixture_meV_per_atom": -78}, "measured": ["Measured at an unlisted temperature: a = 5.796 Å (Naturwissenschaften 26, 495, 1938; COD 1010395). Cells that old were often given in kX units, and so may be 0.2% too short. The relaxed volume is 0.6% larger.", "The measured magnetic order is antiferromagnetic, by Mössbauer spectroscopy, at low temperature (quoted by Straus et al., arXiv:2207.14330, 2022).", "The measured Néel temperature is 1 K, by Mössbauer spectroscopy (quoted by Straus et al., arXiv:2207.14330, 2022).", "The measured melting point is 1689 K (quoted by WebElements).", "The measured isomer shift of its Eu atoms is −13.58 mm/s, against EuF₃, by Mössbauer spectroscopy (quoted by Steudel et al., Materials, 2018).", "A real order can be non-collinear, or repeat over a longer distance than any of the few arrangements that are calculated.", "Measured: density 6.495 g/cm³ (293 K).", "Measured: density 6.5 g/cm³ (cubic).", "Measured: formation enthalpy -1188 kJ/mol.", "Measured: formation enthalpy -1188 kJ/mol, or -4.105 eV/atom (298 K, Knudsen effusion with gas dissociation energy).", "Measured: formation enthalpy -1188 kJ/mol (298 K, Knudsen effusion with gas dissociation energy).", "Measured: volume 16.23 Å³/atom (diffraction)."], "notes_on_the_results": {"notes": ["Through its 8 F, Eu shares edges with 12 Eu.", "The formation energy is relative to distorted bcc Eu (antiferromagnetic in r²SCAN) and F₂ molecules.", "Another structure of this formula, one built by analogy with a form of CaF₂, in space group Pnma, lies 6 meV per atom above the crystal.", "The relaxed crystal is itself among the listed phases, one from the Materials Project, and the Materials Project or the COD lists a sample in its space group.", "The magnetic order is undecided, since the lowest states are too close to rank with confidence.", "The gap depends on the order: in r²SCAN and on the same k-points, another state, with opposed spins and no net moment, has a gap of 0.30 eV.", "The band gap is indirect, from X to Γ. Both edges of the gap belong to the majority spin. The least direct gap within one spin lies at Γ. r²SCAN puts europium's filled 4f states too high, so the real gap may be much wider than r²SCAN's."]}, "run_times": {"relaxation_and_ground_state": ["r²SCAN single point, 5 runs (spin-polarised): from 5 s (3 atoms, 6×6×6 k-mesh) to 11 s (12 atoms, 128 k-points, light settings) on 4 vCPUs (AMD EPYC), summing to 35 s.", "r²SCAN single point, 2 runs (spin-polarised): 10 s (6 atoms, 2,048 k-points) and 21 s (12 atoms, 1,024 k-points) on 16 vCPUs (AMD EPYC).", "r²SCAN relaxation (3 atoms, 9×9×9 k-mesh, spin-polarised, 4 steps): 8 s on 4 vCPUs (AMD EPYC).", "r²SCAN relaxation (3 atoms, 16×16×16 k-mesh, spin-polarised, 2 steps): 5 s on 16 vCPUs (AMD EPYC).", "r²SCAN single point with band energies, 2 runs (3 atoms, 16×16×16 k-mesh, spin-polarised): 17 s (bands at 5 k-points) and 18 s (bands at 145 k-points) on 4 vCPUs (AMD EPYC).", "Together these used 15 vCPU-minutes."]}}